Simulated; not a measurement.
{"formula": "Rb4CuSi2O7", "space_group": "P-1", "property": "band gap and magnetic moments under pressure", "method": {"name": "r²SCAN, from cells of slightly less and more volume with the shape and atoms relaxed, at 0 K", "program": "dft", "known_error": "In our tests of r²SCAN on nine mostly stiff crystals without moments, the gap's dE/d ln V was on average 1.0 eV from the measured one and its dE/dP 7 meV per GPa, though a soft crystal's error per GPa can be many times that, and those tests say nothing of a magnet's slopes."}, "notes": ["The remaining notes are on the crystal's structure and ground state.", "r²SCAN can choose the wrong magnetic order, or give one to a crystal that really has none."], "caution": "Some of these results are doubtful; see the notes after them.", "structure": {"cell": {"a": 6.279, "b": 7.131, "c": 7.156, "alpha": 114.57, "beta": 100.43, "gamma": 107.86}, "sites": [["Rb", "2i", 0.1804, 0.4204, 0.7791], ["Rb", "2i", 0.4357, 0.9567, 0.7235], ["Cu", "1a", 0, 0, 0], ["Si", "2i", 0.2825, 0.4202, 0.275], ["O", "1h", 0.5, 0.5, 0.5], ["O", "2i", 0.0245, 0.2599, 0.267], ["O", "2i", 0.2957, 0.6415, 0.2628], ["O", "2i", 0.3133, 0.2296, 0.0638]], "relaxed_in": "r²SCAN", "starting_structure": "a calculated one from the Materials Project"}, "values": {"gap_slope_with_pressure_meV_per_GPa": 3.6, "gap_slope_with_log_volume_eV": -0.13, "least_direct_gap_slope_with_log_volume_eV": -0.26, "log_moment_slope_with_log_volume": 0.05, "hydrostatic_bulk_modulus_GPa": 35.9}, "ground_state": {"method": "r²SCAN", "program": "dft", "energy_above_hull_meV_per_atom": 1, "band_gap_eV": 1.69, "magnetic_order": "antiferromagnetic"}, "notes_on_the_results": {"notes": ["With 2% less and more volume (steps of 0.02 in ln V), and the shape and atoms relaxed, in the same magnetic order, the pressure changes by +0.75 and −0.68 GPa, which is a bulk modulus of 35.9 GPa. Each 1% of volume changes a by 0.30%, b by 0.43% and c by 0.46%, and the angles too.", "The r²SCAN gap changes by +2 meV when squeezed and by −3 meV when stretched, so dE/d ln V is −0.13 eV and dE/dP is 3.6 meV per GPa.", "The least direct gap changes by +5 meV when squeezed and by −5 meV when stretched, so its dE/d ln V is −0.26 eV and its dE/dP is 7.3 meV per GPa.", "The integral of the spin density's size, which is 0.08 μB per atom, changes by −0.11% when squeezed and by +0.10% when stretched, so d ln m/d ln V is 0.05.", "A slope of under 1 eV in the volume is within the method's error, so even its sign is unsure.", "The remaining notes are on the crystal's structure and ground state.", "Without a U, the gap in r²SCAN of a compound with moments on an open d shell can be several times too narrow."]}, "run_times": {"this_property": ["r²SCAN relaxation in a fixed cell, 11 runs (28 atoms, 80 k-points, spin-polarised): from 37 s (2 steps) to 75 s (5 steps) on 16 vCPUs (AMD EPYC), summing to 9.8 min.", "r²SCAN single point with band energies, 3 runs (28 atoms, 80 k-points, bands at 37 k-points, spin-polarised): 39 to 72 s each on 16 vCPUs (AMD EPYC), summing to 2.6 min.", "Together these used 3.3 vCPU-hours."]}}